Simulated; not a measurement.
{"formula": "Rb3LiPu2Se6", "space_group": "C2/m", "property": "refractive index and optical absorption", "method": {"name": "r²SCAN+rVV10 by independent particles, moved to HSE06's gap, without excitons, local fields, phonons or spin–orbit coupling", "program": "dft", "known_error": "We have no test on magnets, and in our tests on 54 other crystals with direct gaps over 1.2 eV, it missed the refractive index measured below the gap by 3% on average."}, "notes": ["Spin–orbit coupling, which is left out, splits a partly filled f shell, and may change the gap and this spectrum markedly.", "The onsets share the error of HSE06's gap. We have no test on such magnets, and in our tests on four magnetic dioxides of actinides HSE06 missed the measured gap by 0.3 eV on average.", "Coordinates of k are in the reciprocal axes of the conventional cell.", "The remaining notes are on the crystal's structure and ground state.", "A partly filled 5f shell has several states in r²SCAN, and a calculation can end in one that is up to 0.1 eV per atom above the lowest, with another gap and another ranking of the magnetic orders.", "r²SCAN puts the filled 5f levels of plutonium too high and the empty ones too low, so the real gap may be much wider than r²SCAN's.", "r²SCAN+rVV10 can choose the wrong magnetic order, or give one to a crystal that really has none."], "caution": "Some of these results are doubtful; see the notes after them.", "values": {"refractive_index_at_long_wavelengths": 2.59, "electronic_permittivity": 6.68, "refractive_index_at_589_nm": 2.56, "refractive_index_at_589_nm_by_polarisation": {"along a": 2.73, "along b": 2.74, "perpendicular to the ab plane": 2.37}, "birefringence_at_long_wavelengths": 0.566, "birefringence_at_589_nm": 0.374, "abbe_number": null, "onset_of_direct_absorption_at_1_per_μm_eV": 1.4, "onset_above_band_gap_eV": 0.17, "onset_of_direct_absorption_at_10_per_μm_eV": 1.46, "direct_absorption_at_589_nm_per_μm": 24, "efficiency_of_an_ideal_solar_cell_0.5_μm_thick_by_direct_absorption_percent": 28.7}, "structure": {"cell": {"a": 7.391, "b": 12.81, "c": 8.057, "beta": 107.61}, "sites": [["Rb", "2a", 0, 0, 0], ["Rb", "4g", 0, 0.3409, 0], ["Li", "2d", 0, 0.5, 0.5], ["Pu", "4h", 0, 0.1674, 0.5], ["Se", "4i", 0.2207, 0, 0.6865], ["Se", "8j", 0.236, 0.3277, 0.6924]], "relaxed_in": "r²SCAN+rVV10", "starting_structure": "a calculated one from the Alexandria database"}, "ground_state": {"method": "r²SCAN+rVV10", "program": "dft", "energy_above_hull_meV_per_atom": 45, "magnetic_order": "ferromagnetic", "kind_of_order_is_decided_in_this_method": false}, "notes_on_the_results": {"notes": ["Every transition is moved up by 0.91 eV, which makes the least direct gap 1.30 eV, as in HSE06. The band gap in HSE06 is 1.23 eV, and without phonons nothing is absorbed between the two.", "The transition across r²SCAN+rVV10's least direct gap, at the zone-boundary point k = (0.5, 0.5, 0), is forbidden or nearly so: its Kane energy 2|p|²/m is under 0.01 eV. The first transition at that point whose mean Kane energy is 1 eV or more lies 2.90 eV higher.", "Some polarisation reaches 1 per μm at 1.40 eV, and at 1.56 eV all of them do, a spread of 0.16 eV. The first polarisation lies along b and the last perpendicular to the ab plane, 90° apart.", "Up to 8 eV, the mean ε₂, smoothed by 0.1 eV, has peaks of 5.9 at 1.6 eV, 4.6 at 2.1 eV, 4.5 at 4.4 eV and 4.6 at 5.8 eV.", "Light of 589 nm lies above the direct gap, so the index there is the real part of a complex one, which we haven't tested and which can change fast with the wavelength. The mean index doesn't rise from 656 nm to 486, where it is 2.11 and 2.06, so it has no Abbe number.", "Sunlight (AM1.5G) offers 38.5 mA/cm² above the band gap of 1.23 eV, of which a film 500 nm thick on a mirror, with no reflection at its front, absorbs 33.4 by direct transitions. With only the radiative loss of a perfect absorber with that gap, a film's efficiency would be 28.7%. That is as uncertain as the absorption near the edge.", "The shift exceeds the gap that it corrects, so the strength of the absorption near the edge is uncertain. Where that absorption is strong, the index is uncertain too, even at long wavelengths. In a magnet one shift for all transitions is crude, and those within an ion's own shell, which colour many such crystals, are missing. With Pu, spin–orbit coupling could lower the edge by anything from almost nothing to about 1.2 eV, and no value from this spectrum is corrected for that. If p, d or f levels of Pu form a band edge, spin–orbit coupling mixes them, which can brighten a weak or forbidden transition, though not one that parity forbids, and can shrink the spread between polarisations. r²SCAN+rVV10 misplaces the f levels of Pu, so the transitions from or to them are unreliable.", "The remaining notes are on the crystal's structure and ground state.", "The ground state's moments on plutonium are the spins alone, without the orbital moments that spin–orbit coupling brings. The real moments on plutonium, and their order, may be quite different, or they may vanish.", "The magnetic order is undecided, since the states that were compared may fill their orbitals differently."]}, "run_times": {"this_property": ["HSE06 single point with band energies, 2 runs (12 atoms, 3×3×3 k-mesh, bands at 5 k-points, spin-polarised): 11 to 15 min each on 16 vCPUs (Intel Xeon).", "PBEsol+U single point, 2 runs (12 atoms, 8 k-points, spin-polarised): 17 s to 2.1 min each on 4 vCPUs (Intel Xeon).", "PBEsol+U search for the lowest filling of the orbitals (12 atoms, 8 k-points, spin-polarised, light settings): 5.4 min on 4 vCPUs (Intel Xeon).", "r²SCAN+rVV10 single point with independent-particle optics, 2 runs (12 atoms, 108 k-points, spin-polarised): 3.6 min (1 k-point for the optics, 41 empty bands) and 16 min (88 empty bands, k·p interpolation between the k-points) on 16 vCPUs (Intel Xeon).", "Together these used 13 vCPU-hours."]}}